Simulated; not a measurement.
{"subject": "A step of wet etching: the Si–O bond of SiF₃–OB(OH)₃⁻, attacked in water by HF₂⁻, with 3 further water molecules", "context": "The cluster is a free molecule that stands for one site of borosilicate glass, with no lattice to hold it. The etchant is met in buffered and dilute HF. Clusters and etchants are crossed systematically, so this needn't be a workable etch, and one step's rate isn't a film's etch rate.", "cluster_smiles": "O[B-](O)(O)[O:2][Si:1](F)(F)F", "etchant_smiles": "[F-:3].F", "numbered_atoms": "1 is the centre, 2 leaves it, and 3 or an atom like it attacks. Protons on N, O, S and halogens are free to move, so the names are of the starting forms.", "total_charge": -2, "method": {"search": "A learned potential (OrbMol-v2), with a correction for the solvent that we fitted to DFT, searched at random for the complexes, intermediates and saddles, with protons passing directly or by way of the other molecules. It kept only paths on which the named etchant breaks the named bond, though a water may bind the centre too, and which leave the cluster's other bonds whole. So an attack by another of the molecules, on another bond or on a capping group may be faster. Most of that search ran on a quicker network that we taught to copy the potential, which then refined the lowest. All structures are closed shells, so no path by way of radicals, or of the solid's own electrons and holes, was searched.", "structures_and_vibrations": "B3LYP-D4 in PySCF, in a C-PCM continuum of water with SMD's radii (but at least 2 Å for metals), then converged the lowest candidates, followed each saddle downhill to both its ends by relaxations in short steps, and gave the vibrations, by differences of its forces. Its basis is def2-SVP on H to F, and def2-TZVP on heavier atoms without the main groups' f functions, with diffuse functions on N, chalcogens and halogens. Every structure, vibration and energy here is from DFT or beyond. ", "energies": "Final energies are single points by PySCF, in the def2-TZVPD basis with density fitting, in SMD's continuum of water at 25 °C, with SMD18's radii for Br and I and at least 2 Å for each metal. Elements past Kr have def2's scalar-relativistic core potentials, and there is no other relativity, no spin–orbit coupling and no counterpoise correction. The second continuum is C-PCM, with 1.2 times the van der Waals radii (1.32 Å for H, and at least 2.4 Å for metals) and no surface tensions. The values in a vacuum are on the same structures. There most ions with two or more negative charges don't bind their last electrons, which only the basis holds in. CCSD(T) is a composite estimate of its basis limit in a vacuum, with ωB97M-V's solvation energy added: Hartree–Fock in quadruple zeta, MP2's correlation extrapolated from triple and quadruple zeta (both by PySCF), and Psi4's DLPNO-CCSD(T) less its local MP2 in triple zeta, with its normal cut-offs, but for a tight one on pairs and looser ones on triples. The bases are jun-cc-pV(n+d)Z for H, B to F and Al to Cl, cc-pwCVnZ for the d block, and aug-cc-pwCVnZ less its highest diffuse shell for the heavier p block, with core potentials from Cu on. The d block's outer cores and the heavier p block's d shells are correlated, and other cores are frozen. On 14 small reactions of ours, the local approximation was 0.014 eV (0.6% of their mean size) from canonical CCSD(T) on average, and at most 0.04 eV (3%), and bound every complex a little too weakly.", "charges_and_bond_orders": "Charges, Wiberg's bond orders (both in intrinsic atomic orbitals) and frontier levels are ωB97M-V's in SMD. Atoms are numbered by their lines in that point's own structure, and angles are in degrees.", "free_energies": "A free energy adds to each method's energy the zero-point and thermal terms of a rigid rotor and harmonic oscillator, with Grimme's free-rotor entropy for soft modes, at 1 mol/L. Each state is the lowest arrangement that was found for it, with no symmetry number or entropy of conformers, so values are for one bond. Changes of conformer and of hydrogen bonds, the moves of protons away from an intermediate's centre or within the reactants' and products' complexes, and a metal's uptake of water are all taken to be fast.", "barriers_and_rates": "The barrier is the largest rise in free energy along the path, from the separate reactants, their complex, or any intermediate that is reached before that rise's top. B3LYP-D4, with estimated thermal terms, judges which minima off the path are so reached. But where such a minimum seemed deep enough to raise the barrier, and its way in lay within about 30 kJ/mol of that top, ωB97M-V at 25 °C settles it for all methods. Every method's barrier is along the path that is lowest by ωB97M-V, which needn't be its own lowest. Rates are Eyring's, with no tunnelling or recrossing. The continuum is that of pure water at 25 °C at every temperature, which is a rough stand-in for a hot or concentrated bath, and its own entropy is counted in the energy. Bringing molecules together costs a gas's entropy here, so a barrier from the separate reactants probably grows too fast with temperature, by roughly 15 kJ/mol in 100 K, and these rates give no reliable activation energy."}, "known_errors": "These calculations missed their check against measurements, in every method. On 31 measured rates of molecules in water, ωB97M-V's barriers are 13 kJ/mol (17%) off on average, which is over a hundredfold in rate. It orders 49 of 53 clearly different pairs of molecules' rates rightly, but its differences are about as far off as the measured ones are large. Against 19 etch rates of Si, Ge and their compounds, each taken as one site's barrier, it's 27 kJ/mol (30%) off, and orders only 16 of 21 clear pairs rightly, so it doesn't predict selectivities. Its 22 activation energies are 30 kJ/mol (51%) too low on average. No molecule tested an oxidation, fluoride's attack on Si, or any bond of Si or Ge but Si–O, and nothing tested HfO₂, ZrO₂, a low-k film or any III–V compound but AlN. For Si–O bonds, ωB97M-V's barriers are 13 kJ/mol (19%) too high on average for four methylsiloxanes with H₃O⁺ and OH⁻, but 30 (30%) too low against six etch rates of silica. In our own tests, three new searches in place of the one, with an earlier and less thorough way of following them up, moved 102 barriers by 4 kJ/mol (6%) on average, 13 of them by over 10, and by at most 26. Converging and vibrating the structures again in a triple-zeta basis on every atom moved 21 smaller cases' barriers by 1.2 kJ/mol (1.4%) on average, and by at most 4. The forces leave out the grid's response. Adding it, on a finer grid, moved 34 structures' free energies by 0.3 kJ/mol on average (0.4% of a typical barrier), and by at most 3.", "separate_reactants": {"about": "The zero of every level is the cluster alone at 1 mol/L, and the etchant together with its waters at 1 mol/L, each in the continuum. The etchant's waters are arranged as in a further search, for forms with fewer hydrogen bonds, whose softer vibrations lower the free energy. ", "cluster": {"centre": "Si6", "centre's_charge": 2.11, "centre's_neighbours": [{"atoms": "Si6–O5", "group": "O(B), which leaves", "length_ang": 1.568, "bond_order": 0.88, "charge": -0.95, "hydrogen_bonds_accepted": 0}, {"atoms": "Si6–F7", "group": "F", "length_ang": 1.597, "bond_order": 0.64, "charge": -0.58, "hydrogen_bonds_accepted": 0, "angle_from_the_leaving_atom": 115}, {"atoms": "Si6–F8", "group": "F", "length_ang": 1.597, "bond_order": 0.64, "charge": -0.58, "hydrogen_bonds_accepted": 0, "angle_from_the_leaving_atom": 116}, {"atoms": "Si6–F9", "group": "F", "length_ang": 1.597, "bond_order": 0.64, "charge": -0.58, "hydrogen_bonds_accepted": 0, "angle_from_the_leaving_atom": 110}], "highest_filled_eV": -10.279, "lowest_empty_eV": 0.675}, "etchant_with_its_waters": {"molecules": "HF₂⁻ + 3 H₂O", "highest_filled_eV": -11.33, "imaginary_modes_counted_as_real_per_cm": ["52i"]}}, "mechanism": "associative: the centre takes a new group, and the bond breaks afterwards", "lowest_path_found": [{"point": "the reactants' complex", "molecules": "BSiH₄O₄F₃ + 2 F⁻ + 3 H₂O", "free_energy_at_25_C_kJ_per_mol": {"ωB97M-V": 38.5, "PBE0-D3(BJ)": 35.4, "r²SCAN-D4": 23.4, "LC-ωPBE-D3(BJ)": 42.1, "ωB97M-V in C-PCM": 36.2}, "energy_without_thermal_terms_by_ωB97M-V_kJ_per_mol": -46.1, "centre": "Si6", "centre's_charge": 2.11, "centre's_neighbours": [{"atoms": "Si6–O5", "group": "O(B), which leaves", "length_ang": 1.556, "bond_order": 0.88, "charge": -0.91, "hydrogen_bonds_accepted": 0}, {"atoms": "Si6–F7", "group": "F", "length_ang": 1.596, "bond_order": 0.64, "charge": -0.58, "hydrogen_bonds_accepted": 0, "angle_from_the_leaving_atom": 112}, {"atoms": "Si6–F8", "group": "F", "length_ang": 1.591, "bond_order": 0.64, "charge": -0.57, "hydrogen_bonds_accepted": 0, "angle_from_the_leaving_atom": 116}, {"atoms": "Si6–F9", "group": "F", "length_ang": 1.594, "bond_order": 0.64, "charge": -0.58, "hydrogen_bonds_accepted": 0, "angle_from_the_leaving_atom": 114}]}, {"point": "saddle 1", "what": "Between the two ends of its descents, Si6–F10 forms.", "unstable_mode_per_cm": "77i", "that_mode_mostly_changes": ["Si6–F10"], "free_energy_at_25_C_kJ_per_mol": {"ωB97M-V": 43.8, "PBE0-D3(BJ)": 45.2, "r²SCAN-D4": 29.0, "LC-ωPBE-D3(BJ)": 51.1, "ωB97M-V in C-PCM": 41.6}, "energy_without_thermal_terms_by_ωB97M-V_kJ_per_mol": -43.0, "centre": "Si6", "centre's_charge": 2.09, "centre's_neighbours": [{"atoms": "Si6–O5", "group": "O(B), which leaves", "length_ang": 1.569, "bond_order": 0.85, "charge": -0.91, "hydrogen_bonds_accepted": 0}, {"atoms": "Si6–F7", "group": "F", "length_ang": 1.613, "bond_order": 0.61, "charge": -0.59, "hydrogen_bonds_accepted": 0, "angle_from_the_leaving_atom": 107}, {"atoms": "Si6–F8", "group": "F", "length_ang": 1.594, "bond_order": 0.64, "charge": -0.57, "hydrogen_bonds_accepted": 0, "angle_from_the_leaving_atom": 119}, {"atoms": "Si6–F9", "group": "F", "length_ang": 1.594, "bond_order": 0.64, "charge": -0.57, "hydrogen_bonds_accepted": 0, "angle_from_the_leaving_atom": 117}, {"atoms": "Si6–F10", "group": "F", "length_ang": 2.631, "bond_order": 0.1, "charge": -0.68, "hydrogen_bonds_accepted": 2, "angle_from_the_leaving_atom": 81}]}, {"point": "intermediate 1", "what": "an adduct", "molecules": "BSiH₄O₄F₄⁻ + F⁻ + 3 H₂O", "free_energy_at_25_C_kJ_per_mol": {"ωB97M-V": 1.0, "PBE0-D3(BJ)": 4.2, "r²SCAN-D4": -9.8, "LC-ωPBE-D3(BJ)": 8.8, "ωB97M-V in C-PCM": 1.1}, "energy_without_thermal_terms_by_ωB97M-V_kJ_per_mol": -94.4, "centre": "Si6", "centre's_charge": 2.03, "centre's_neighbours": [{"atoms": "Si6–O5", "group": "O(B), which leaves", "length_ang": 1.625, "bond_order": 0.74, "charge": -0.91, "hydrogen_bonds_accepted": 1}, {"atoms": "Si6–F7", "group": "F", "length_ang": 1.69, "bond_order": 0.52, "charge": -0.65, "hydrogen_bonds_accepted": 0, "angle_from_the_leaving_atom": 93}, {"atoms": "Si6–F8", "group": "F", "length_ang": 1.65, "bond_order": 0.57, "charge": -0.59, "hydrogen_bonds_accepted": 1, "angle_from_the_leaving_atom": 120}, {"atoms": "Si6–F9", "group": "F", "length_ang": 1.64, "bond_order": 0.6, "charge": -0.6, "hydrogen_bonds_accepted": 0, "angle_from_the_leaving_atom": 121}, {"atoms": "Si6–F10", "group": "F", "length_ang": 1.736, "bond_order": 0.47, "charge": -0.61, "hydrogen_bonds_accepted": 2, "angle_from_the_leaving_atom": 94}]}, {"point": "saddle 2", "what": "Between the two ends of its descents, Si6–O12 forms and H18 moves from F10 to O5.", "unstable_mode_per_cm": "96i", "that_mode_mostly_changes": ["Si6–O12"], "free_energy_at_25_C_kJ_per_mol": {"ωB97M-V": 26.1, "PBE0-D3(BJ)": 35.6, "r²SCAN-D4": 17.7, "LC-ωPBE-D3(BJ)": 36.0, "ωB97M-V in C-PCM": 20.0}, "energy_without_thermal_terms_by_ωB97M-V_kJ_per_mol": -53.6, "centre": "Si6", "centre's_charge": 2.02, "centre's_neighbours": [{"atoms": "Si6–O5", "group": "O(B), which leaves", "length_ang": 1.691, "bond_order": 0.64, "charge": -0.84, "hydrogen_bonds_accepted": 1}, {"atoms": "Si6–F7", "group": "F", "length_ang": 1.687, "bond_order": 0.52, "charge": -0.62, "hydrogen_bonds_accepted": 1, "angle_from_the_leaving_atom": 91}, {"atoms": "Si6–F8", "group": "F", "length_ang": 1.66, "bond_order": 0.57, "charge": -0.61, "hydrogen_bonds_accepted": 0, "angle_from_the_leaving_atom": 151}, {"atoms": "Si6–F9", "group": "F", "length_ang": 1.646, "bond_order": 0.56, "charge": -0.6, "hydrogen_bonds_accepted": 1, "angle_from_the_leaving_atom": 106}, {"atoms": "Si6–F11", "group": "F", "length_ang": 1.676, "bond_order": 0.54, "charge": -0.63, "hydrogen_bonds_accepted": 0, "angle_from_the_leaving_atom": 89}, {"atoms": "Si6–O12", "group": "OH₂", "length_ang": 2.781, "bond_order": 0.08, "charge": -0.76, "hydrogen_bonds_accepted": 1, "angle_from_the_leaving_atom": 75}], "other_changing_bonds": [{"atoms": "O5–H18", "length_ang": 1.269, "bond_order": 0.35}, {"atoms": "F10–H18", "length_ang": 1.096, "bond_order": 0.46}]}, {"point": "intermediate 2", "what": "an adduct", "molecules": "BSiH₆O₅F₄⁻ + F⁻ + 2 H₂O", "free_energy_at_25_C_kJ_per_mol": {"ωB97M-V": 3.5, "PBE0-D3(BJ)": 11.0, "r²SCAN-D4": -6.0, "LC-ωPBE-D3(BJ)": 8.4, "ωB97M-V in C-PCM": -2.6}, "energy_without_thermal_terms_by_ωB97M-V_kJ_per_mol": -92.3, "centre": "Si6", "centre's_charge": 1.98, "centre's_neighbours": [{"atoms": "Si6–O5", "group": "OH(B), which leaves", "length_ang": 1.84, "bond_order": 0.45, "charge": -0.74, "hydrogen_bonds_accepted": 0}, {"atoms": "Si6–F7", "group": "F", "length_ang": 1.683, "bond_order": 0.52, "charge": -0.65, "hydrogen_bonds_accepted": 0, "angle_from_the_leaving_atom": 88}, {"atoms": "Si6–F8", "group": "F", "length_ang": 1.698, "bond_order": 0.49, "charge": -0.63, "hydrogen_bonds_accepted": 1, "angle_from_the_leaving_atom": 89}, {"atoms": "Si6–F9", "group": "F", "length_ang": 1.686, "bond_order": 0.53, "charge": -0.64, "hydrogen_bonds_accepted": 0, "angle_from_the_leaving_atom": 90}, {"atoms": "Si6–F11", "group": "F", "length_ang": 1.691, "bond_order": 0.52, "charge": -0.65, "hydrogen_bonds_accepted": 0, "angle_from_the_leaving_atom": 179}, {"atoms": "Si6–O12", "group": "OH₂", "length_ang": 1.838, "bond_order": 0.45, "charge": -0.75, "hydrogen_bonds_accepted": 0, "angle_from_the_leaving_atom": 89}]}, {"point": "saddle 3", "what": "Between the two ends of its descents, H20 moves from O12 to O3.", "unstable_mode_per_cm": "600i", "that_mode_mostly_changes": ["O12–H20", "O3–H20"], "free_energy_at_25_C_kJ_per_mol": {"ωB97M-V": 5.3, "PBE0-D3(BJ)": 7.9, "r²SCAN-D4": -10.4, "LC-ωPBE-D3(BJ)": 7.9, "ωB97M-V in C-PCM": -0.6}, "energy_without_thermal_terms_by_ωB97M-V_kJ_per_mol": -88.6, "centre": "Si6", "centre's_charge": 1.98, "centre's_neighbours": [{"atoms": "Si6–O5", "group": "OH(B), which leaves", "length_ang": 1.875, "bond_order": 0.42, "charge": -0.73, "hydrogen_bonds_accepted": 0}, {"atoms": "Si6–F7", "group": "F", "length_ang": 1.692, "bond_order": 0.52, "charge": -0.64, "hydrogen_bonds_accepted": 0, "angle_from_the_leaving_atom": 86}, {"atoms": "Si6–F8", "group": "F", "length_ang": 1.684, "bond_order": 0.53, "charge": -0.64, "hydrogen_bonds_accepted": 0, "angle_from_the_leaving_atom": 179}, {"atoms": "Si6–F9", "group": "F", "length_ang": 1.691, "bond_order": 0.51, "charge": -0.65, "hydrogen_bonds_accepted": 0, "angle_from_the_leaving_atom": 89}, {"atoms": "Si6–F11", "group": "F", "length_ang": 1.718, "bond_order": 0.48, "charge": -0.63, "hydrogen_bonds_accepted": 1, "angle_from_the_leaving_atom": 88}, {"atoms": "Si6–O12", "group": "OH", "length_ang": 1.78, "bond_order": 0.51, "charge": -0.81, "hydrogen_bonds_accepted": 1, "angle_from_the_leaving_atom": 88}], "other_changing_bonds": [{"atoms": "O3–H20", "length_ang": 1.195, "bond_order": 0.41}, {"atoms": "O12–H20", "length_ang": 1.21, "bond_order": 0.41}]}, {"point": "intermediate 3", "what": "an adduct", "molecules": "BSiH₆O₅F₄⁻ + F⁻ + 2 H₂O", "free_energy_at_25_C_kJ_per_mol": {"ωB97M-V": -1.6, "PBE0-D3(BJ)": 7.0, "r²SCAN-D4": -12.1, "LC-ωPBE-D3(BJ)": 4.3, "ωB97M-V in C-PCM": -6.0}, "energy_without_thermal_terms_by_ωB97M-V_kJ_per_mol": -101.1, "centre": "Si6", "centre's_charge": 1.97, "centre's_neighbours": [{"atoms": "Si6–O5", "group": "OH(B), which leaves", "length_ang": 1.894, "bond_order": 0.4, "charge": -0.74, "hydrogen_bonds_accepted": 0}, {"atoms": "Si6–F7", "group": "F", "length_ang": 1.694, "bond_order": 0.52, "charge": -0.65, "hydrogen_bonds_accepted": 0, "angle_from_the_leaving_atom": 87}, {"atoms": "Si6–F8", "group": "F", "length_ang": 1.691, "bond_order": 0.53, "charge": -0.65, "hydrogen_bonds_accepted": 0, "angle_from_the_leaving_atom": 178}, {"atoms": "Si6–F9", "group": "F", "length_ang": 1.714, "bond_order": 0.48, "charge": -0.63, "hydrogen_bonds_accepted": 1, "angle_from_the_leaving_atom": 88}, {"atoms": "Si6–F11", "group": "F", "length_ang": 1.706, "bond_order": 0.49, "charge": -0.62, "hydrogen_bonds_accepted": 1, "angle_from_the_leaving_atom": 88}, {"atoms": "Si6–O12", "group": "OH", "length_ang": 1.762, "bond_order": 0.55, "charge": -0.89, "hydrogen_bonds_accepted": 1, "angle_from_the_leaving_atom": 89}]}, {"point": "saddle 4", "what": "Between the two ends of its descents, Si6–O5 breaks.", "unstable_mode_per_cm": "59i", "that_mode_mostly_changes": ["O5–Si6"], "free_energy_at_25_C_kJ_per_mol": {"ωB97M-V": 21.7, "PBE0-D3(BJ)": 27.6, "r²SCAN-D4": 11.8, "LC-ωPBE-D3(BJ)": 31.1, "ωB97M-V in C-PCM": 17.8}, "energy_without_thermal_terms_by_ωB97M-V_kJ_per_mol": -74.1, "centre": "Si6", "centre's_charge": 2.02, "centre's_neighbours": [{"atoms": "Si6–O5", "group": "OH(B), which leaves", "length_ang": 2.842, "bond_order": 0.07, "charge": -0.8, "hydrogen_bonds_accepted": 0}, {"atoms": "Si6–F7", "group": "F", "length_ang": 1.684, "bond_order": 0.53, "charge": -0.64, "hydrogen_bonds_accepted": 0, "angle_from_the_leaving_atom": 85}, {"atoms": "Si6–F8", "group": "F", "length_ang": 1.638, "bond_order": 0.58, "charge": -0.62, "hydrogen_bonds_accepted": 0, "angle_from_the_leaving_atom": 175}, {"atoms": "Si6–F9", "group": "F", "length_ang": 1.661, "bond_order": 0.57, "charge": -0.62, "hydrogen_bonds_accepted": 0, "angle_from_the_leaving_atom": 74}, {"atoms": "Si6–F11", "group": "F", "length_ang": 1.692, "bond_order": 0.51, "charge": -0.62, "hydrogen_bonds_accepted": 1, "angle_from_the_leaving_atom": 81}, {"atoms": "Si6–O12", "group": "OH", "length_ang": 1.688, "bond_order": 0.67, "charge": -0.9, "hydrogen_bonds_accepted": 1, "angle_from_the_leaving_atom": 80}]}, {"point": "the products' complex", "molecules": "SiHOF₅²⁻ + BH₅O₄ + 2 H₂O", "free_energy_at_25_C_kJ_per_mol": {"ωB97M-V": -24.6, "PBE0-D3(BJ)": -13.6, "r²SCAN-D4": -31.1, "LC-ωPBE-D3(BJ)": -14.3, "ωB97M-V in C-PCM": -25.9}, "energy_without_thermal_terms_by_ωB97M-V_kJ_per_mol": -118.6, "centre": "Si6", "centre's_charge": 1.98, "centre's_neighbours": [{"atoms": "Si6–O5", "group": "OH(B), which leaves", "length_ang": 4.179, "bond_order": 0, "charge": -0.84, "hydrogen_bonds_accepted": 0}, {"atoms": "Si6–F7", "group": "F", "length_ang": 1.715, "bond_order": 0.48, "charge": -0.62, "hydrogen_bonds_accepted": 1}, {"atoms": "Si6–F8", "group": "F", "length_ang": 1.739, "bond_order": 0.47, "charge": -0.62, "hydrogen_bonds_accepted": 1}, {"atoms": "Si6–F9", "group": "F", "length_ang": 1.704, "bond_order": 0.5, "charge": -0.66, "hydrogen_bonds_accepted": 0}, {"atoms": "Si6–F10", "group": "F", "length_ang": 1.727, "bond_order": 0.48, "charge": -0.63, "hydrogen_bonds_accepted": 1}, {"atoms": "Si6–F11", "group": "F", "length_ang": 1.701, "bond_order": 0.52, "charge": -0.65, "hydrogen_bonds_accepted": 0}, {"atoms": "Si6–O13", "group": "OH", "length_ang": 1.768, "bond_order": 0.54, "charge": -0.87, "hydrogen_bonds_accepted": 1}]}], "barrier": {"at_25_C_kJ_per_mol": {"ωB97M-V": 43.8, "PBE0-D3(BJ)": 45.2, "r²SCAN-D4": 29.0, "LC-ωPBE-D3(BJ)": 51.1, "ωB97M-V in C-PCM": 41.6}, "range_over_the_methods_kJ_per_mol": 22.1, "that_range_as_percent_of_ωB97M-V's_barrier": 51, "by_ωB97M-V_it_runs": "from the separate reactants to saddle 1", "its_parts_by_ωB97M-V_kJ_per_mol": {"energy_in_a_vacuum": 165.6, "the_continuum": -208.6, "zero_point_energy": 19.4, "thermal_enthalpy": -8.7, "minus_T_times_entropy": 76.0}, "the_same_rise_by_the_structures'_B3LYP-D4_kJ_per_mol": 41.1}, "rates": [{"celsius": 25, "barrier_by_ωB97M-V_kJ_per_mol": 43.8, "log10_of_the_rate_per_second_with_1_mol_per_L_of_etchant": {"ωB97M-V": 5.1, "PBE0-D3(BJ)": 4.9, "r²SCAN-D4": 7.7, "LC-ωPBE-D3(BJ)": 3.8, "ωB97M-V in C-PCM": 5.5}, "log10_of_the_dilute_rate_constant_from_the_separate_reactants_by_ωB97M-V_L_per_mol_s": 5.1}, {"celsius": 80, "barrier_by_ωB97M-V_kJ_per_mol": 56.9, "log10_of_the_rate_per_second_with_1_mol_per_L_of_etchant": {"ωB97M-V": 4.4, "PBE0-D3(BJ)": 4.2, "r²SCAN-D4": 6.6, "LC-ωPBE-D3(BJ)": 3.4, "ωB97M-V in C-PCM": 4.8}}], "other_minima": [{"point": "intermediate 4", "what": "an adduct", "molecules": "BSiH₆O₅F₄⁻ + F⁻ + 2 H₂O", "free_energy_at_25_C_kJ_per_mol": {"ωB97M-V": 7.0, "PBE0-D3(BJ)": 18.8, "r²SCAN-D4": -2.6, "LC-ωPBE-D3(BJ)": 17.1, "ωB97M-V in C-PCM": 2.8}, "energy_without_thermal_terms_by_ωB97M-V_kJ_per_mol": -92.5, "centre": "Si6", "centre's_charge": 1.97, "centre's_neighbours": [{"atoms": "Si6–O5", "group": "O(B), which leaves", "length_ang": 1.713, "bond_order": 0.58, "charge": -0.9, "hydrogen_bonds_accepted": 1}, {"atoms": "Si6–F7", "group": "F", "length_ang": 1.693, "bond_order": 0.51, "charge": -0.65, "hydrogen_bonds_accepted": 0, "angle_from_the_leaving_atom": 91}, {"atoms": "Si6–F8", "group": "F", "length_ang": 1.702, "bond_order": 0.52, "charge": -0.65, "hydrogen_bonds_accepted": 0, "angle_from_the_leaving_atom": 172}, {"atoms": "Si6–F9", "group": "F", "length_ang": 1.696, "bond_order": 0.52, "charge": -0.63, "hydrogen_bonds_accepted": 0, "angle_from_the_leaving_atom": 95}, {"atoms": "Si6–F11", "group": "F", "length_ang": 1.735, "bond_order": 0.47, "charge": -0.63, "hydrogen_bonds_accepted": 1, "angle_from_the_leaving_atom": 93}, {"atoms": "Si6–O12", "group": "OH₂", "length_ang": 1.926, "bond_order": 0.38, "charge": -0.71, "hydrogen_bonds_accepted": 0, "angle_from_the_leaving_atom": 87}]}], "ways_into_side_wells": [{"from": "intermediate 1", "to": "an adduct", "point": "saddle 5", "what": "Between the two ends of its descents, Si6–F10 forms.", "unstable_mode_per_cm": "111i", "that_mode_mostly_changes": ["Si6–F10"], "free_energy_at_25_C_kJ_per_mol": {"ωB97M-V": 35.1, "PBE0-D3(BJ)": 43.6, "r²SCAN-D4": 24.6, "LC-ωPBE-D3(BJ)": 44.3, "ωB97M-V in C-PCM": 35.4}, "energy_without_thermal_terms_by_ωB97M-V_kJ_per_mol": -55.3, "centre": "Si6", "centre's_charge": 2.01, "centre's_neighbours": [{"atoms": "Si6–O5", "group": "O(B), which leaves", "length_ang": 1.668, "bond_order": 0.68, "charge": -0.9, "hydrogen_bonds_accepted": 1}, {"atoms": "Si6–F7", "group": "F", "length_ang": 1.69, "bond_order": 0.52, "charge": -0.64, "hydrogen_bonds_accepted": 0, "angle_from_the_leaving_atom": 91}, {"atoms": "Si6–F8", "group": "F", "length_ang": 1.71, "bond_order": 0.5, "charge": -0.62, "hydrogen_bonds_accepted": 1, "angle_from_the_leaving_atom": 92}, {"atoms": "Si6–F9", "group": "F", "length_ang": 1.664, "bond_order": 0.57, "charge": -0.62, "hydrogen_bonds_accepted": 0, "angle_from_the_leaving_atom": 154}, {"atoms": "Si6–F10", "group": "F", "length_ang": 2.675, "bond_order": 0.1, "charge": -0.68, "hydrogen_bonds_accepted": 2, "angle_from_the_leaving_atom": 79}, {"atoms": "Si6–F11", "group": "F", "length_ang": 1.645, "bond_order": 0.56, "charge": -0.62, "hydrogen_bonds_accepted": 0, "angle_from_the_leaving_atom": 105}], "other_imaginary_modes_counted_as_real_per_cm": ["18i"]}, {"from": "the reactants' complex", "to": "an adduct", "point": "saddle 6", "what": "Between the two ends of its descents, Si6–O12 forms.", "unstable_mode_per_cm": "78i", "that_mode_mostly_changes": ["Si6–O12"], "free_energy_at_25_C_kJ_per_mol": {"ωB97M-V": 56.8, "PBE0-D3(BJ)": 55.8, "r²SCAN-D4": 42.8, "LC-ωPBE-D3(BJ)": 62.3, "ωB97M-V in C-PCM": 50.4}, "energy_without_thermal_terms_by_ωB97M-V_kJ_per_mol": -32.4, "centre": "Si6", "centre's_charge": 2.06, "centre's_neighbours": [{"atoms": "Si6–O5", "group": "O(B), which leaves", "length_ang": 1.571, "bond_order": 0.85, "charge": -0.91, "hydrogen_bonds_accepted": 0}, {"atoms": "Si6–F7", "group": "F", "length_ang": 1.597, "bond_order": 0.64, "charge": -0.57, "hydrogen_bonds_accepted": 0, "angle_from_the_leaving_atom": 116}, {"atoms": "Si6–F8", "group": "F", "length_ang": 1.599, "bond_order": 0.63, "charge": -0.58, "hydrogen_bonds_accepted": 0, "angle_from_the_leaving_atom": 121}, {"atoms": "Si6–F9", "group": "F", "length_ang": 1.631, "bond_order": 0.59, "charge": -0.59, "hydrogen_bonds_accepted": 1, "angle_from_the_leaving_atom": 106}, {"atoms": "Si6–O12", "group": "OH₂", "length_ang": 2.472, "bond_order": 0.16, "charge": -0.78, "hydrogen_bonds_accepted": 0, "angle_from_the_leaving_atom": 84}]}, {"from": "an adduct", "to": "an adduct", "point": "saddle 7", "what": "Between the two ends of its descents, H18 moves from O14 to O13.", "unstable_mode_per_cm": "567i", "that_mode_mostly_changes": ["O13–H18", "O14–H18"], "free_energy_at_25_C_kJ_per_mol": {"ωB97M-V": 56.8, "PBE0-D3(BJ)": 50.7, "r²SCAN-D4": 35.6, "LC-ωPBE-D3(BJ)": 54.2, "ωB97M-V in C-PCM": 55.5}, "energy_without_thermal_terms_by_ωB97M-V_kJ_per_mol": -28.2, "centre": "Si6", "centre's_charge": 2.02, "centre's_neighbours": [{"atoms": "Si6–O5", "group": "O(B), which leaves", "length_ang": 1.619, "bond_order": 0.73, "charge": -0.92, "hydrogen_bonds_accepted": 1}, {"atoms": "Si6–F7", "group": "F", "length_ang": 1.641, "bond_order": 0.58, "charge": -0.6, "hydrogen_bonds_accepted": 0, "angle_from_the_leaving_atom": 119}, {"atoms": "Si6–F8", "group": "F", "length_ang": 1.644, "bond_order": 0.59, "charge": -0.6, "hydrogen_bonds_accepted": 0, "angle_from_the_leaving_atom": 116}, {"atoms": "Si6–F9", "group": "F", "length_ang": 1.686, "bond_order": 0.54, "charge": -0.63, "hydrogen_bonds_accepted": 0, "angle_from_the_leaving_atom": 98}, {"atoms": "Si6–O14", "group": "OH₂", "length_ang": 1.838, "bond_order": 0.46, "charge": -0.78, "hydrogen_bonds_accepted": 0, "angle_from_the_leaving_atom": 94}], "other_changing_bonds": [{"atoms": "O13–H18", "length_ang": 1.237, "bond_order": 0.4}, {"atoms": "O14–H18", "length_ang": 1.185, "bond_order": 0.44}]}, {"from": "intermediate 1", "to": "intermediate 4", "point": "saddle 8", "what": "Between the two ends of its descents, Si6–O12 forms.", "unstable_mode_per_cm": "92i", "that_mode_mostly_changes": ["Si6–O12"], "free_energy_at_25_C_kJ_per_mol": {"ωB97M-V": 26.1, "PBE0-D3(BJ)": 35.8, "r²SCAN-D4": 16.6, "LC-ωPBE-D3(BJ)": 37.7, "ωB97M-V in C-PCM": 22.7}, "energy_without_thermal_terms_by_ωB97M-V_kJ_per_mol": -67.4, "centre": "Si6", "centre's_charge": 2.02, "centre's_neighbours": [{"atoms": "Si6–O5", "group": "O(B), which leaves", "length_ang": 1.665, "bond_order": 0.67, "charge": -0.89, "hydrogen_bonds_accepted": 1}, {"atoms": "Si6–F7", "group": "F", "length_ang": 1.684, "bond_order": 0.53, "charge": -0.64, "hydrogen_bonds_accepted": 0, "angle_from_the_leaving_atom": 90}, {"atoms": "Si6–F8", "group": "F", "length_ang": 1.664, "bond_order": 0.57, "charge": -0.62, "hydrogen_bonds_accepted": 0, "angle_from_the_leaving_atom": 150}, {"atoms": "Si6–F9", "group": "F", "length_ang": 1.641, "bond_order": 0.57, "charge": -0.61, "hydrogen_bonds_accepted": 0, "angle_from_the_leaving_atom": 108}, {"atoms": "Si6–F11", "group": "F", "length_ang": 1.718, "bond_order": 0.49, "charge": -0.61, "hydrogen_bonds_accepted": 1, "angle_from_the_leaving_atom": 92}, {"atoms": "Si6–O12", "group": "OH₂", "length_ang": 2.788, "bond_order": 0.09, "charge": -0.81, "hydrogen_bonds_accepted": 0, "angle_from_the_leaving_atom": 78}]}], "net_reaction": {"about": "That bond's reaction with the neutral reagent, between separate molecules in the continuum with no explicit water, each at 1 mol/L but for water, which is pure. Against eight measured equilibria, ωB97M-V's net reactions are 28 kJ/mol (109%) too favourable for the four in which HF replaces a borate's OH, and 6 (47%) off on average for the rest. Against the NBS tables (Wagman et al., J. Phys. Chem. Ref. Data 11, Suppl. 2, 1982), ωB97M-V in SMD hydrates a lone HF 14 kJ/mol (43%) too weakly, and a water 4 kJ/mol (16%) too strongly, which by itself makes the side with HF too high.", "smiles": "F + O[B-](O)(O)O[Si](F)(F)F >> F[Si](F)(F)F + O[B-](O)(O)O", "free_energy_at_25_C_kJ_per_mol": {"ωB97M-V": 15.8, "PBE0-D3(BJ)": 15.1, "r²SCAN-D4": 12.0, "LC-ωPBE-D3(BJ)": 17.3, "CCSD(T)": 13.0, "ωB97M-V in C-PCM": 27.5}, "energy_without_thermal_terms_by_ωB97M-V_kJ_per_mol": 24.3}, "other_saddles_or_held_points": {"about": "These are the structures' own B3LYP-D4 energies, with no thermal terms, above the reactants' complex. None is on the paths above.", "list": [{"between": ["an adduct", "an adduct"], "is_a_saddle": true, "energy_kJ_per_mol": -4.0, "changing_bonds_ang": ["O–H 1.53", "O–H 1.42", "O–H 1.25", "O–H 1.08", "O–H 1.18", "O–H 1.04"]}, {"between": ["the products' complex", "an adduct"], "is_a_saddle": true, "energy_kJ_per_mol": -0.2, "changing_bonds_ang": ["O–Si 3.32"]}, {"between": ["an adduct", "an adduct"], "is_a_saddle": true, "energy_kJ_per_mol": 6.3, "changing_bonds_ang": ["O–H 1.23", "F–H 1.34", "O–H 1.20", "O–H 1.07"]}, {"between": ["the products' complex", "intermediate 2"], "is_a_saddle": true, "energy_kJ_per_mol": 12.5, "changing_bonds_ang": ["O–Si 2.75", "F–H 1.05", "O–H 1.34"]}, {"between": ["intermediate 1", "a side reaction's product"], "is_a_saddle": true, "energy_kJ_per_mol": 15.1, "changing_bonds_ang": ["B–O 1.56", "O–H 1.15", "Si–F 2.64", "F–H 1.20"]}, {"between": ["intermediate 3", "an adduct"], "is_a_saddle": true, "energy_kJ_per_mol": 25.9, "changing_bonds_ang": ["O–H 1.25", "Si–F 2.71", "F–H 1.11"]}, {"between": ["intermediate 4", "intermediate 2"], "is_a_saddle": true, "energy_kJ_per_mol": 28.7, "changing_bonds_ang": ["O–H 2.09", "F–H 0.96"]}, {"between": ["intermediate 4", "intermediate 3"], "is_a_saddle": true, "energy_kJ_per_mol": 30.5, "changing_bonds_ang": ["O–H 1.10", "O–H 1.53", "F–H 1.27", "O–H 1.34", "O–H 1.03", "O–H 1.26", "O–H 1.11", "O–H 1.16"]}, {"between": ["an adduct", "an adduct"], "is_a_saddle": true, "energy_kJ_per_mol": 31.9, "changing_bonds_ang": ["O–H 1.20", "Si–F 2.54", "F–H 1.14"]}]}, "starts_in_the_search": 9511, "doubts": ["With a charge of -2, the continuum's errors are likely to be much larger than usual."], "series": ["SiF₃ bound to a glass's dopant through O, in which what changes is the group that leaves", "SiF₃–OB(OH)₃⁻ with each etchant"], "structures_ang": {"the separate cluster": ["O 0.941 1.648 1.010", "B -0.127 0.841 0.424", "O -1.167 1.717 -0.094", "O -0.704 -0.154 1.331", "O 0.477 0.010 -0.721", "Si 0.259 -1.504 -1.063", "F 0.892 -2.541 -0.026", "F -1.261 -1.964 -1.231", "F 0.949 -1.865 -2.458", "H 1.656 1.082 1.333", "H -0.783 2.455 -0.588", "H -1.132 0.275 2.084"], "the reactants' complex": ["O 0.792 0.528 -2.288", "B 0.736 -0.435 -1.233", "O -0.729 -0.586 -0.767", "O 1.229 -1.738 -1.623", "O 1.534 -0.019 -0.048", "Si 1.633 0.600 1.375", "F 2.799 1.686 1.462", "F 0.333 1.354 1.901", "F 2.000 -0.462 2.506", "F -0.985 -1.647 1.429", "F -2.069 1.472 -0.506", "O 0.909 -3.360 0.664", "O -2.838 0.279 1.794", "O 0.012 2.939 -1.009", "H 0.573 1.424 -1.959", "H -0.838 -1.071 0.148", "H 0.773 -2.064 -2.410", "H -1.275 0.290 -0.700", "H 0.204 -2.791 1.054", "H 1.105 -2.897 -0.179", "H -2.625 0.796 0.983", "H -2.187 -0.461 1.759", "H -0.247 3.693 -1.560", "H -0.840 2.468 -0.791"], "saddle 1": ["O 0.248 0.994 -1.785", "B 0.749 -0.213 -1.185", "O -0.443 -1.025 -0.602", "O 1.455 -1.061 -2.111", "O 1.642 0.093 -0.043", "Si 2.569 -0.541 1.053", "F 3.935 0.316 1.055", "F 3.134 -2.014 0.824", "F 2.110 -0.362 2.570", "F 0.481 -2.118 1.325", "F -2.341 0.366 0.356", "O -2.566 0.825 -2.322", "O -1.286 -0.591 2.677", "O -0.882 2.544 0.296", "H -0.047 1.627 -1.097", "H -0.085 -1.582 0.225", "H 0.915 -1.252 -2.890", "H -1.199 -0.454 -0.245", "H -2.687 0.671 -1.359", "H -1.589 0.867 -2.389", "H -1.738 -0.205 1.894", "H -0.599 -1.174 2.276", "H -1.474 1.754 0.408", "H -0.300 2.533 1.070"], "intermediate 1": ["O -0.749 -2.664 0.885", "B -0.793 -1.561 -0.039", "O -1.525 -0.364 0.728", "O -1.626 -1.906 -1.157", "O 0.549 -1.085 -0.379", "Si 1.286 -0.266 -1.574", "F 2.823 -0.543 -0.928", "F 1.556 1.355 -1.424", "F 1.750 -1.015 -2.957", "F -0.193 0.144 -2.384", "F -0.227 0.769 2.494", "O -1.852 1.778 -0.846", "O 1.859 -0.833 2.144", "O 0.201 2.725 0.778", "H -0.087 -2.516 1.574", "H -1.754 0.399 0.122", "H -1.474 -1.281 -1.882", "H 1.651 -1.019 1.207", "H -1.333 1.381 -1.572", "H -1.178 2.261 -0.308", "H 1.126 -0.217 2.391", "H -0.977 0.064 1.497", "H 0.877 2.381 0.170", "H 0.089 2.012 1.461"], "saddle 2": ["O 0.257 2.347 -0.680", "B -0.094 1.396 0.373", "O -1.270 1.949 1.026", "O 1.022 1.127 1.307", "O -0.440 0.015 -0.190", "Si 0.308 -0.979 -1.335", "F 1.536 0.152 -1.576", "F 1.420 -2.145 -1.734", "F -0.438 -0.665 -2.768", "F -2.078 -0.854 1.272", "F -0.728 -2.222 -0.895", "O 1.693 -1.431 1.033", "O -1.581 2.065 -2.717", "O -0.338 -2.560 2.578", "H 1.021 1.995 -1.160", "H 1.606 -0.461 1.227", "H 1.361 1.936 1.714", "H -1.331 -0.500 0.553", "H 2.640 -1.601 0.927", "H -1.623 1.329 1.680", "H -0.959 2.238 -1.968", "H -1.395 1.140 -2.944", "H -1.049 -2.012 2.186", "H 0.461 -2.259 2.093"], "intermediate 2": ["O 1.994 0.997 -1.739", "B 1.283 -0.193 -1.338", "O 1.845 -0.863 -0.136", "O 1.244 -1.087 -2.486", "O -0.159 0.166 -0.920", "Si -0.963 1.672 -0.234", "F -2.449 0.976 -0.610", "F 0.563 2.253 0.229", "F -0.843 2.416 -1.742", "F -2.437 -1.100 1.775", "F -1.715 3.036 0.424", "O -1.059 0.851 1.408", "O -1.547 -2.077 -0.427", "O 1.310 0.046 2.297", "H 1.839 1.691 -1.079", "H 2.763 -1.123 -0.295", "H 0.963 -1.973 -2.223", "H -0.688 -0.667 -0.769", "H -0.172 0.592 1.793", "H -1.697 0.016 1.550", "H -1.929 -1.792 0.456", "H -0.922 -2.788 -0.219", "H 1.198 -0.723 2.875", "H 1.580 -0.327 1.409"], "saddle 3": ["O -1.557 -1.141 -1.779", "B -0.145 -1.031 -1.597", "O 0.364 0.378 -1.608", "O 0.523 -1.846 -2.576", "O 0.232 -1.536 -0.156", "Si 1.183 -0.956 1.353", "F 0.800 -2.453 2.041", "F 2.009 -0.437 2.726", "F 2.591 -1.605 0.676", "F -1.289 2.210 -1.052", "F -0.281 -0.303 1.969", "O 1.503 0.568 0.489", "O 0.156 2.860 1.019", "O -2.504 0.407 0.430", "H -2.028 -0.692 -1.048", "H -0.355 1.082 -1.481", "H 1.483 -1.736 -2.530", "H -0.003 -2.471 -0.064", "H 1.058 1.369 0.871", "H 1.016 0.523 -0.617", "H -0.440 2.679 0.238", "H -0.430 2.848 1.791", "H -1.766 0.130 1.008", "H -2.119 1.151 -0.102"], "intermediate 3": ["O -1.324 -1.002 -2.163", "B -0.056 -0.820 -1.527", "O 0.251 0.694 -1.657", "O 1.008 -1.589 -2.088", "O -0.139 -1.069 -0.024", "Si 1.244 -0.845 1.251", "F 0.528 -2.118 2.110", "F 2.466 -0.706 2.411", "F 2.168 -1.969 0.344", "F -1.662 2.025 -0.923", "F 0.230 0.256 2.069", "O 1.881 0.493 0.298", "O -0.459 2.845 1.327", "O -2.526 0.046 0.594", "H -1.521 -1.942 -2.268", "H -0.570 1.283 -1.375", "H 1.647 -1.844 -1.400", "H -1.016 -0.734 0.311", "H 2.789 0.341 0.002", "H 0.970 0.834 -0.950", "H -0.922 2.628 0.484", "H -0.144 1.974 1.635", "H -2.542 0.381 1.503", "H -2.301 0.837 0.035"], "saddle 4": ["O -1.325 -1.247 -2.467", "B -0.174 -1.141 -1.606", "O 0.258 0.435 -1.648", "O 0.972 -1.866 -2.090", "O -0.466 -1.449 -0.231", "Si 1.689 -0.814 1.510", "F 0.494 -0.234 2.546", "F 2.957 -0.601 2.525", "F 1.213 -2.350 1.928", "F -1.563 1.972 -0.898", "F 2.570 -1.511 0.245", "O 1.608 0.601 0.594", "O -0.093 2.694 1.153", "O -2.671 0.132 0.587", "H -1.089 -1.095 -3.393", "H -0.520 1.056 -1.405", "H 1.665 -1.877 -1.409", "H -1.237 -0.945 0.103", "H 1.030 1.311 0.963", "H 0.899 0.554 -0.886", "H -0.696 2.477 0.392", "H -0.643 2.598 1.944", "H -2.564 0.420 1.505", "H -2.313 0.882 0.039"], "the products' complex": ["O 2.996 1.648 0.808", "B 2.026 0.663 0.391", "O 0.618 1.080 1.033", "O 2.319 -0.645 0.955", "O 1.869 0.617 -1.037", "Si -1.971 -1.011 -0.776", "F -0.524 -0.611 -1.605", "F -2.473 0.649 -0.891", "F -3.401 -1.393 0.066", "F -1.467 -2.662 -0.725", "F -2.743 -1.314 -2.261", "O 1.197 -3.010 0.013", "O -1.141 -0.694 0.752", "O -0.891 2.777 -0.375", "H 2.879 2.480 0.328", "H 0.188 1.846 0.560", "H 2.410 -0.617 1.917", "H 1.059 0.133 -1.286", "H 1.543 -2.148 0.341", "H 0.264 -2.838 -0.222", "H -1.742 -0.732 1.508", "H -0.092 0.322 0.942", "H -1.403 3.412 0.149", "H -1.520 2.048 -0.584"], "intermediate 4": ["O -1.676 -0.506 -1.783", "B -0.307 -0.721 -1.447", "O 0.473 0.726 -2.016", "O 0.272 -1.755 -2.253", "O -0.004 -0.753 -0.059", "Si 1.475 -0.871 0.797", "F 0.662 -1.467 2.156", "F 2.892 -0.776 1.735", "F 1.862 -2.423 0.232", "F -0.048 2.402 -0.183", "F 2.388 -0.169 -0.501", "O 1.131 0.916 1.426", "O -2.595 1.627 -0.005", "O -2.182 -0.679 1.510", "H -2.067 0.211 -1.247", "H 0.217 1.468 -1.377", "H 0.967 -2.208 -1.752", "H -1.865 -0.627 2.423", "H 0.647 1.551 0.775", "H 1.411 0.559 -1.779", "H -1.671 1.977 -0.036", "H 1.923 1.372 1.753", "H -2.553 0.909 0.665", "H -1.352 -0.763 0.963"], "saddle 5": ["O 0.602 0.158 2.272", "B 0.875 0.239 0.858", "O 0.057 1.497 0.311", "O 2.277 0.528 0.650", "O 0.404 -0.895 0.073", "Si -0.918 -1.912 0.050", "F -1.051 -1.727 -1.624", "F -1.018 -1.905 1.757", "F -2.547 -2.249 0.064", "F -2.120 0.475 0.162", "F -0.276 -3.425 -0.029", "O -2.255 1.122 2.725", "O 1.560 -0.601 -2.387", "O 0.942 2.045 -2.165", "H 0.044 -0.622 2.427", "H -0.927 1.141 0.193", "H 2.497 0.622 -0.287", "H 1.232 1.118 -2.364", "H 0.380 1.765 -0.595", "H -1.301 1.020 2.890", "H 1.102 -0.791 -1.527", "H 1.011 -1.038 -3.055", "H -2.324 0.858 1.772", "H 1.754 2.574 -2.169"], "saddle 6": ["O -2.133 -0.534 -0.900", "B -0.681 -0.562 -0.908", "O -0.152 0.876 -1.100", "O -0.182 -1.382 -1.974", "O -0.262 -1.013 0.442", "Si 0.940 -1.054 1.453", "F 0.647 -1.760 2.855", "F 1.937 0.189 1.582", "F 2.004 -2.134 0.853", "F -0.660 2.418 0.800", "F 2.156 1.141 -1.728", "O -0.357 0.663 2.668", "O -3.180 1.541 0.636", "O 2.680 -1.382 -1.959", "H -2.474 -0.427 -1.799", "H -0.358 1.517 -0.329", "H 0.794 -1.441 -1.993", "H 2.572 -0.395 -1.851", "H -0.483 1.388 1.991", "H 0.875 0.990 -1.374", "H -2.312 1.993 0.759", "H -1.250 0.329 2.835", "H -2.919 0.759 0.098", "H 2.798 -1.721 -1.058"], "saddle 7": ["O -1.792 -2.170 -0.451", "B -0.792 -1.529 0.366", "O 0.611 -1.758 -0.324", "O -0.739 -2.209 1.636", "O -0.983 -0.075 0.422", "Si -0.878 1.169 1.453", "F 0.386 1.231 2.497", "F -1.990 2.361 1.241", "F -1.834 0.536 2.689", "F 1.088 -0.374 -2.394", "F 2.547 -0.928 0.933", "O -1.320 0.722 -2.305", "O 2.154 1.066 -0.565", "O 0.200 2.166 0.348", "H -1.992 -1.648 -1.239", "H 1.418 -1.456 0.262", "H -0.080 -1.829 2.232", "H 1.165 1.635 -0.087", "H -0.268 2.545 -0.413", "H -1.404 0.559 -1.346", "H 2.397 0.322 0.084", "H 1.793 0.566 -1.363", "H 0.732 -1.253 -1.196", "H -0.420 0.349 -2.480"], "saddle 8": ["O -1.599 -0.471 -1.669", "B -0.208 -0.721 -1.429", "O 0.569 0.653 -1.844", "O 0.316 -1.747 -2.295", "O 0.121 -0.972 -0.040", "Si 1.551 -1.282 0.756", "F 0.682 -1.801 2.103", "F 2.748 -0.808 1.811", "F 2.060 -2.776 0.310", "F -0.148 2.516 -0.426", "F 2.467 -0.473 -0.451", "O 0.946 1.288 1.652", "O -2.586 1.633 0.099", "O -2.026 -0.628 1.612", "H -1.971 0.231 -1.103", "H 0.248 1.467 -1.274", "H -0.024 -1.643 -3.194", "H -1.675 -0.563 2.512", "H 0.558 1.794 0.895", "H 1.495 0.497 -1.564", "H -1.693 2.033 -0.049", "H 1.838 1.647 1.761", "H -2.439 0.937 0.778", "H -1.229 -0.810 1.049"]}, "run_times": ["search by a learned potential (OrbMol-v2) plus a model of solvation (24 atoms): 549 s on 32 vCPUs (Intel Xeon).", "convergence of saddles, with the descents to their ends, by B3LYP-D4 in C-PCM water, in PySCF, 17 runs (24 atoms): 295 to 902 s each on 8 vCPUs (AMD EPYC, Intel Xeon).", "relaxation of the lowest candidates by B3LYP-D4 in C-PCM water, in PySCF, 6 runs (24 atoms): 326 to 618 s each on 8 vCPUs (AMD EPYC).", "vibrations by B3LYP-D4 in C-PCM water, in PySCF, 15 runs (12 to 24 atoms): 91 to 1,034 s each on 16 vCPUs (AMD EPYC, Intel Xeon).", "def2-TZVPD single points in PySCF, in four functionals in SMD water, and in ωB97M-V also in C-PCM and a vacuum, 18 runs (24 atoms): 452 to 908 s each on 8 vCPUs (AMD EPYC, Intel Xeon).", "search by a learned potential (OrbMol-v2) plus a model of solvation, 3 runs (12 atoms): 87 to 333 s each on 16 vCPUs (AMD EPYC).", "relaxation of the lowest candidates by B3LYP-D4 in C-PCM water, in PySCF, 8 runs (2 to 12 atoms): 12 to 202 s each on 4 vCPUs (AMD EPYC, Intel Xeon).", "vibrations by B3LYP-D4 in C-PCM water, in PySCF, 6 runs (2 to 12 atoms): 7 to 189 s each on 4 vCPUs (AMD EPYC, Intel Xeon).", "def2-TZVPD single points in PySCF, in four functionals in SMD water, and in ωB97M-V also in C-PCM and a vacuum, 6 runs (2 to 12 atoms): 11 to 206 s each on 4 vCPUs (AMD EPYC, Intel Xeon).", "search by a learned potential (OrbMol-v2) plus a model of solvation, 3 runs (2 to 9 atoms): 11 to 204 s each on 4 vCPUs (AMD EPYC, Intel Xeon)."]}